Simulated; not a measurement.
{"material": "amorphous Al₆₆Zr₃₄ oxide", "nominal_atomic_percent": {"Al": 24.72, "O": 62.55, "Zr": 12.73}, "how_its_cells_were_made": "The learned potential PET-MAD-S 1.6 cooled 6 melts of about 98 atoms (starting temperature 3300 to 4100 K) at 72 to 89 K/ps, with its pressure corrected to DFT's, to 45% of their starting temperature, and then to 300 K in a few ps. VASP, in r²SCAN+rVV10 without spin, then relaxed each glass's atoms and volume at 0 K. Springs kept the hot anions from pairing. So fast a quench leaves more disorder than a real glass has, and the composition may really crystallise or unmix.", "cell": "Number 3 of 6. One cell's values scatter about the glass's.", "atoms_in_the_cell": {"Al": 24, "O": 60, "Zr": 12}, "structure": {"method": "A learned potential's quench, last relaxed in r²SCAN+rVV10 by our DFT code.", "cubic_cell_side_angstrom": 10.358, "positions_angstrom": {"Al": [[6.91, 9.58, 1.7], [7.01, 3.52, 5.38], [0.9, 6.55, 9.82], [0.12, 0.57, 1.39], [2.7, 4.89, 0.9], [3.08, 8.32, 8.98], [5.82, 1.76, 10.23], [7.37, 9.07, 8.77], [10.14, 5.14, 2.46], [8.85, 1.27, 9.19], [1.06, 0.04, 5.6], [8.84, 1.67, 6.18], [4.72, 9.54, 6.7], [9.04, 4.25, 10.16], [6.14, 8.17, 4.16], [6.06, 1.28, 7.64], [8.82, 9.24, 3.61], [9.2, 8.1, 1.05], [2.4, 0.87, 10.15], [4.45, 4.8, 6.92], [1.01, 2.63, 7.61], [0.26, 9.41, 8.88], [3.64, 2.79, 8.89], [7.29, 5.84, 7.74]], "O": [[10.11, 9.35, 2.08], [1.71, 1.45, 6.48], [7.07, 1.9, 6.36], [7.68, 8.91, 0.17], [2.35, 6.59, 0.59], [2.83, 3.62, 4.11], [4.08, 1.35, 10.04], [1.93, 0.97, 4.13], [3.54, 6.07, 6.12], [0.72, 9.16, 7.07], [0.12, 5.04, 9.69], [10.11, 0.36, 10.05], [7.64, 8.66, 4.94], [7.1, 0.99, 9.13], [3.34, 3.49, 7.28], [0.23, 4.05, 3.79], [6.38, 0.85, 1.25], [4.49, 1.22, 4.05], [1.91, 2.22, 9.08], [7.7, 4.95, 9.23], [1.73, 1.28, 1.36], [2.0, 9.66, 9.44], [8.69, 4.6, 1.53], [2.17, 9.04, 4.96], [7.7, 7.54, 7.8], [1.52, 6.27, 4.49], [2.63, 9.13, 2.01], [7.88, 0.22, 2.93], [3.39, 7.39, 3.39], [7.93, 8.03, 2.43], [4.93, 9.01, 5.07], [5.47, 8.87, 2.55], [1.93, 7.03, 8.45], [8.88, 5.83, 3.77], [6.13, 9.7, 7.68], [9.8, 1.84, 2.42], [6.1, 6.24, 1.03], [5.19, 3.94, 5.53], [0.69, 4.1, 6.77], [9.64, 1.99, 7.76], [6.96, 3.62, 3.49], [7.71, 5.01, 6.27], [3.46, 8.58, 7.31], [8.82, 3.08, 5.2], [8.9, 9.76, 8.12], [4.46, 0.95, 6.85], [0.02, 6.8, 1.82], [1.3, 4.22, 1.64], [10.16, 6.77, 6.55], [8.75, 2.53, 0.08], [5.48, 2.78, 8.66], [5.53, 5.57, 8.06], [4.42, 8.18, 10.05], [10.15, 8.41, 4.44], [3.96, 5.26, 2.08], [9.6, 0.25, 5.45], [3.7, 4.25, 9.96], [10.16, 7.96, 9.87], [5.8, 6.43, 3.98], [6.29, 3.27, 0.81]], "Zr": [[4.23, 7.39, 1.47], [3.67, 5.5, 4.14], [9.1, 8.47, 6.39], [1.88, 7.36, 6.38], [7.76, 2.23, 2.12], [1.33, 2.63, 3.0], [3.47, 2.2, 5.47], [9.82, 4.9, 5.51], [7.22, 5.58, 2.78], [1.29, 7.88, 3.13], [3.64, 9.86, 3.63], [5.76, 4.79, 10.04]]}}, "density": {"method": "The volume that VASP's r²SCAN+rVV10 gave after the learned potential's quench.", "known_error": "It was 4% from the measured density (root mean square) in 45 oxide glasses and dense films.", "g_per_cm3": 4.04}, "thermal_conductivity": {"method": "Calculated by the harmonic theory of Allen and Feldman, in r²SCAN+rVV10 without spin, by our plane-wave PAW DFT code. That relaxed the cell's atoms again at its volume, to 0.003 eV/Å, and found its force constants by perturbation theory, at 500 eV and Γ. They were interpolated to 4×4×4 wavevectors, with the long-ranged forces of the Born charges. A mode's diffusivity sums its couplings to the others by the heat flux, and we gave that sum's delta function a Gaussian's standard deviation of 1.5 meV, which is four spacings of the lower half of the modes. The modes have Bose–Einstein statistics, and the structure is frozen at every temperature. Anharmonicity, the long free paths of sound waves, any electrons' heat and a film's interfaces are left out.", "known_error": "It usually reads low, and it failed its check on films. For about 55 bulk oxide glasses at room temperature, it gave a median 0.8 of the measured value, and 0.65 to 1.1 for eight in ten. About a quarter of those were measured as diffusivities, which we multiplied by our own heat capacities. For 19 oxide and nitride films the median was 0.8 too, but that range was 0.5 to 1.6, and it predicted the changes between one laboratory's films no better than assuming none. In–Zn and In–Ga–Zn oxides read 0.45 to 0.75, and no oxide of Hf or Zr could be checked. Other temperatures are nearly unchecked, and the cold values can be much lower still, as Si₃N₄'s was at 100 K.", "at_300_k_w_per_m_k": 1.13, "along_x_y_and_z_at_300_k_w_per_m_k": [1.16, 1.12, 1.12], "by_temperature_w_per_m_k": {"100 K": 0.463, "150 K": 0.706, "200 K": 0.893, "250 K": 1.03, "300 K": 1.13, "400 K": 1.26, "500 K": 1.34, "600 K": 1.38}}, "dielectric_response": {"method": "Perturbation theory in r²SCAN+rVV10 by our DFT code, on a shifted 2×2×2 mesh, with the ions' part from the harmonic modes at Γ. One soft mode can dominate that part in a cell.", "known_error": "These weren't themselves checked against measurements. In 356 oxide cells both constants were a median 2% above those of a method in VASP, whose static constant erred by about 25% against measured oxides. That one was 1.6 to 1.8 times too high for five of nine films with much La or Zr, and only 0.4 to 0.6 of the four highest measured constants, those of Nb₂O₅, SrTa₂O₆, LaLuO₃ and a bismuth borate.", "electronic_dielectric_constant": 3.46, "static_dielectric_constant": 12.6, "mean_born_charges_e": {"Al": 2.86, "O": -2.09, "Zr": 4.71}}, "run_times": ["r²SCAN+rVV10 relaxation, perturbation theory with a field and Allen–Feldman sums in our DFT code (96 atoms): 350 s on 16 vCPUs (AMD EPYC)."]}